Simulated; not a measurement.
{"formula": "AgAlO2", "space_group": "Pna2_1", "property": "infrared spectrum", "method": {"name": "r²SCAN, from the harmonic vibrations at Γ and the Born charges", "program": "dft", "known_error": "In our tests of r²SCAN on 200 measured infrared and Raman lines of 41 crystals, half of the frequencies were within 1.6% and nine in ten within 7%, soft ones worst, but no intensity was compared with a measurement."}, "notes": ["By symmetry, the optical modes are 12A2, seen in Raman spectra alone; and 11A1 + 11B1 + 11B2, seen in both Raman and infrared spectra.", "Only a few kinds of bond are examined in naming a mode's motion, so it may also stretch others.", "The lines are at their harmonic, transverse frequencies. Stability away from Γ wasn't calculated. Intensities are areas, averaged over directions and for a mole of the formula as it's written. A relative one has the largest as 100, and is null where symmetry forbids the line. Brackets give the direction of the field that is absorbed. Only the main shares of the kinetic energy are given.", "The remaining notes are on the crystal's structure and ground state.", "A real form can lie above another if it is made at high pressure or temperature. DFT can also misrank two forms, as r²SCAN puts rutile above anatase, and hcp Co above bcc.", "r²SCAN puts Cu's and Ag's filled d levels too high, so such a compound's gap is typically 0.8 to 1.5 eV too narrow, and can close."], "caution": "Some of these results are doubtful; see the notes after them.", "values": {"infrared_active_lines": 33, "strongest_line_cm-1": 847, "its_intensity_km_per_mol": 360, "total_intensity_km_per_mol": 2286, "highest_polar_longitudinal_frequency_cm-1": 911, "lines": [{"frequency_cm-1": 49, "symmetry": "A1 (∥ c)", "relative_intensity": 0, "raman_active": true, "kinetic_energy": "Ag 94%"}, {"frequency_cm-1": 53, "symmetry": "A2", "relative_intensity": null, "raman_active": true, "kinetic_energy": "Ag 91%"}, {"frequency_cm-1": 64, "symmetry": "A2", "relative_intensity": null, "raman_active": true, "kinetic_energy": "Ag 89%"}, {"frequency_cm-1": 65, "symmetry": "A1 (∥ c)", "relative_intensity": 0, "raman_active": true, "kinetic_energy": "Ag 92%"}, {"frequency_cm-1": 66, "symmetry": "B2 (∥ b)", "relative_intensity": 0, "raman_active": true, "kinetic_energy": "Ag 97%"}, {"frequency_cm-1": 67, "symmetry": "B1 (∥ a)", "relative_intensity": 0, "raman_active": true, "kinetic_energy": "Ag 87%"}, {"frequency_cm-1": 74, "symmetry": "B1 (∥ a)", "relative_intensity": 0, "raman_active": true, "kinetic_energy": "Ag 95%"}, {"frequency_cm-1": 78, "symmetry": "A2", "relative_intensity": null, "raman_active": true, "kinetic_energy": "Ag 98%"}, {"frequency_cm-1": 79, "symmetry": "B2 (∥ b)", "relative_intensity": 0, "raman_active": true, "kinetic_energy": "Ag 99%"}, {"frequency_cm-1": 103, "symmetry": "B1 (∥ a)", "relative_intensity": 10, "raman_active": true, "kinetic_energy": "Ag 37%, O 36%, Al 27%"}, {"frequency_cm-1": 130, "symmetry": "A1 (∥ c)", "relative_intensity": 12, "raman_active": true, "kinetic_energy": "O 37%, Ag 33%, Al 31%"}, {"frequency_cm-1": 158, "symmetry": "B2 (∥ b)", "relative_intensity": 10, "raman_active": true, "kinetic_energy": "Ag 35%, Al 34%, O 31%"}, {"frequency_cm-1": 184, "symmetry": "A2", "relative_intensity": null, "raman_active": true, "kinetic_energy": "O 63%, Al 30%"}, {"frequency_cm-1": 194, "symmetry": "A1 (∥ c)", "relative_intensity": 0, "raman_active": true, "kinetic_energy": "O 44%, Al 44%"}, {"frequency_cm-1": 206, "symmetry": "A2", "relative_intensity": null, "raman_active": true, "kinetic_energy": "O 74%, Al 17%"}, {"frequency_cm-1": 231, "symmetry": "B1 (∥ a)", "relative_intensity": 2, "raman_active": true, "kinetic_energy": "O 71%, Al 17%"}, {"frequency_cm-1": 242, "symmetry": "B2 (∥ b)", "relative_intensity": 3, "raman_active": true, "kinetic_energy": "O 85%"}, {"frequency_cm-1": 249, "symmetry": "A1 (∥ c)", "relative_intensity": 0, "raman_active": true, "kinetic_energy": "O 96%"}, {"frequency_cm-1": 269, "symmetry": "A2", "relative_intensity": null, "raman_active": true, "kinetic_energy": "O 52%, Al 44%"}, {"frequency_cm-1": 283, "symmetry": "B1 (∥ a)", "relative_intensity": 2, "raman_active": true, "kinetic_energy": "O 81%, Al 16%"}, {"frequency_cm-1": 306, "symmetry": "A1 (∥ c)", "relative_intensity": 7, "raman_active": true, "kinetic_energy": "O 70%, Al 27%"}, {"frequency_cm-1": 310, "symmetry": "B2 (∥ b)", "relative_intensity": 5, "raman_active": true, "kinetic_energy": "O 97%"}, {"frequency_cm-1": 338, "symmetry": "B1 (∥ a)", "relative_intensity": 28, "raman_active": true, "kinetic_energy": "O 64%, Al 36%"}, {"frequency_cm-1": 342, "symmetry": "A2", "relative_intensity": null, "raman_active": true, "kinetic_energy": "O 96%"}, {"frequency_cm-1": 383, "symmetry": "A1 (∥ c)", "relative_intensity": 54, "raman_active": true, "kinetic_energy": "O 58%, Al 42%"}, {"frequency_cm-1": 387, "symmetry": "B2 (∥ b)", "relative_intensity": 25, "raman_active": true, "kinetic_energy": "O 67%, Al 33%"}, {"frequency_cm-1": 403, "symmetry": "A2", "relative_intensity": null, "raman_active": true, "kinetic_energy": "O 69%, Al 31%"}, {"frequency_cm-1": 415, "symmetry": "B2 (∥ b)", "relative_intensity": 7, "raman_active": true, "kinetic_energy": "O 78%, Al 22%"}, {"frequency_cm-1": 416, "symmetry": "B1 (∥ a)", "relative_intensity": 30, "raman_active": true, "kinetic_energy": "O 75%, Al 25%"}, {"frequency_cm-1": 433, "symmetry": "A1 (∥ c)", "relative_intensity": 3, "raman_active": true, "kinetic_energy": "O 95%"}, {"frequency_cm-1": 471, "symmetry": "A2", "relative_intensity": null, "raman_active": true, "kinetic_energy": "Al 55%, O 45%"}, {"frequency_cm-1": 509, "symmetry": "B1 (∥ a)", "relative_intensity": 17, "raman_active": true, "kinetic_energy": "O 59%, Al 41%"}, {"frequency_cm-1": 581, "symmetry": "B2 (∥ b)", "relative_intensity": 10, "raman_active": true, "kinetic_energy": "Al 79%, O 21%", "motion": "stretches Al–O"}, {"frequency_cm-1": 582, "symmetry": "A1 (∥ c)", "relative_intensity": 42, "raman_active": true, "kinetic_energy": "Al 75%, O 25%", "motion": "stretches Al–O"}, {"frequency_cm-1": 600, "symmetry": "B2 (∥ b)", "relative_intensity": 70, "raman_active": true, "kinetic_energy": "Al 73%, O 27%", "motion": "stretches Al–O"}, {"frequency_cm-1": 623, "symmetry": "B1 (∥ a)", "relative_intensity": 0, "raman_active": true, "kinetic_energy": "Al 70%, O 29%", "motion": "stretches Al–O"}, {"frequency_cm-1": 624, "symmetry": "A2", "relative_intensity": null, "raman_active": true, "kinetic_energy": "Al 67%, O 33%", "motion": "stretches Al–O"}, {"frequency_cm-1": 810, "symmetry": "B2 (∥ b)", "relative_intensity": 52, "raman_active": true, "kinetic_energy": "O 85%, Al 15%", "motion": "stretches Al–O"}, {"frequency_cm-1": 815, "symmetry": "A1 (∥ c)", "relative_intensity": 0, "raman_active": true, "kinetic_energy": "O 72%, Al 28%", "motion": "stretches Al–O"}, {"frequency_cm-1": 818, "symmetry": "B1 (∥ a)", "relative_intensity": 97, "raman_active": true, "kinetic_energy": "O 73%, Al 27%", "motion": "stretches Al–O"}, {"frequency_cm-1": 838, "symmetry": "B2 (∥ b)", "relative_intensity": 37, "raman_active": true, "kinetic_energy": "O 88%", "motion": "stretches Al–O"}, {"frequency_cm-1": 841, "symmetry": "A2", "relative_intensity": null, "raman_active": true, "kinetic_energy": "O 79%, Al 21%", "motion": "stretches Al–O"}, {"frequency_cm-1": 846, "symmetry": "A2", "relative_intensity": null, "raman_active": true, "kinetic_energy": "O 74%, Al 26%", "motion": "stretches Al–O"}, {"frequency_cm-1": 847, "symmetry": "A1 (∥ c)", "relative_intensity": 100, "raman_active": true, "kinetic_energy": "O 73%, Al 27%", "motion": "stretches Al–O"}, {"frequency_cm-1": 870, "symmetry": "B1 (∥ a)", "relative_intensity": 10, "raman_active": true, "kinetic_energy": "O 81%, Al 19%", "motion": "stretches Al–O"}]}, "structure": {"cell": {"a": 5.395, "b": 6.97, "c": 5.417}, "sites": [["Ag", "4a", 0.053, 0.135, 0], ["Al", "4a", 0.0643, 0.6245, -0.0002], ["O", "4a", 0.0313, 0.5682, 0.3145], ["O", "4a", 0.1217, 0.1735, 0.4355]], "relaxed_in": "r²SCAN", "starting_structure": "a measured one from the Crystallography Open Database"}, "ground_state": {"method": "r²SCAN", "program": "dft", "energy_above_hull_meV_per_atom": 83, "magnetic_order": "none"}, "notes_on_the_results": {"notes": ["The second strongest line, at 818 cm⁻¹, is 97% as strong as the strongest, so a small error could make them change places.", "The Born charges, as means over directions and each element's atoms, are 1.29 for Ag, 2.68 for Al and −1.98 for O.", "The remaining notes are on the crystal's structure and ground state.", "The crystal lies 83 meV per atom above another structure of this formula, a measured one (COD 1509232) in space group P6_3/mmc."]}, "run_times": {"this_property": ["r²SCAN DFPT Γ-point phonons, permittivity and Born charges with their ground state (16 atoms, 96 k-points, further k-points of its own for the field's response): 84 s on 16 vCPUs (AMD EPYC)."]}}